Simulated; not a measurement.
{"formula": "ZnTiO3", "space_group": "R-3", "property": "point defect", "of": {"defect": "Fe on Zn's site"}, "method": {"name": "r²SCAN supercell at one k-point, searched from several starting structures in PBEsol, relaxed in VASP, given its energies by single points in our DFT code, corrected for its size, and set against HSE06's band edges, with VASP's changes of energy in a larger supercell of 190 atoms", "program": "VASP 6.6.1 for the supercells' structures, with our DFT code for their energies, our DFT code for the band edges and the permittivity, and pydefect 0.10.1 for the correction", "known_error": "Twenty-nine levels of Ti to Cu, nearly all in tetrahedral semiconductors, were 0.2 eV from measured ones on average, but both in gaps of over 3.5 eV were 0.8 too high; formation energies were 0.5 eV off for Schottky and Frenkel pairs, nearly all in halides, and a like calculation of neutral oxygen vacancies was 0.8 eV off; those tests had no larger supercell. All those tests but the oxygen vacancies' had VASP's energies for the supercells, and not our DFT code's. The cells weren't relaxed again in our DFT code, which would usually change the energies only slightly. A capture's relaxation and emission peak are more sensitive to that."}, "notes": ["Charges from +4 to −2 were calculated, in a supercell of 80 atoms whose images lie 10.1 Å apart. There, at one mean-value k-point, away from Γ, VASP relaxed 52 defect structures with PBEsol, and then, with r²SCAN, the best at each charge that the defect held. A relaxation stops, often at its first step in the second functional, once it is predicted to gain under 4 meV more in the first or 8 meV in the second, and that gain is counted. One that runs out of steps may have up to 50 meV left. The size correction (after Kumagai and Oba) uses a static permittivity of 20 to 26 by axis.", "The remaining notes are on the crystal's structure and ground state.", "In a wide-gap oxide of Ti, V, Nb, Ta, Mo or W, the gap in r²SCAN is typically 0 to 15% below the measured edge of absorption, by our tests."], "caution": "Some of these results are doubtful; see the notes after them.", "values": {"host_band_gap_eV": 4.77, "stable_charges": [3, 1, 0, -1], "further_charges_may_be_stable": true, "transition_levels": [{"charges": "+3/+1", "above_valence_band_eV": 1.07, "below_conduction_band_eV": 3.7}, {"charges": "+1/0", "above_valence_band_eV": 3.14, "below_conduction_band_eV": 1.63}, {"charges": "0/-1", "above_valence_band_eV": 4.19, "below_conduction_band_eV": 0.58}], "formation_energy_with_fermi_level_at_valence_band_top_eV": {"+4": -4.12, "+3": -5.02, "+2": -3.88, "+1": -2.87, "0": 0.27, "-1": 4.46, "-2": 9.33}, "formation_energy_with_fermi_level_in_mid_gap_eV": -0.48, "growth_for_these_energies": {"favours_the_defect": "most", "chemical_potentials_from_elements_at_0_K_eV": {"Fe": 0.0, "Zn": -0.41}, "in_equilibrium_with": ["the phases into which the crystal would decompose, in its place", "elemental Fe", "solid ZnO from the Materials Project", "solid Fe₃O₄ from the Materials Project"]}, "unpaired_electrons": {"+3": 3, "+1": 5, "0": 4, "-1": 3}, "capture_of_a_carrier": {"charge_before": 0, "captures": "hole", "zero_phonon_line_eV": 3.14, "relaxation_energy_eV": 0.65, "mean_phonon_energy_meV": 77, "huang_rhys_factor": 8.4, "classical_barrier_to_nonradiative_capture_eV": 2.41, "emission_peak_if_radiative_eV": 2.5, "emission_width_at_300_K_eV": 0.55}}, "structure": {"cell": {"a": 5.071, "c": 13.874}, "sites": [["Zn", "6c", 0, 0, 0.1395], ["Ti", "6c", 0, 0, 0.3542], ["O", "18f", 0.0163, 0.3702, 0.9209]], "relaxed_in": "r²SCAN", "starting_structure": "a calculated one from the Materials Project"}, "ground_state": {"method": "r²SCAN", "program": "our DFT code", "energy_above_hull_meV_per_atom": 9, "magnetic_order": "none"}, "notes_on_the_results": {"notes": ["Aligned by the mean electrostatic potential, HSE06's valence-band top lies 0.78 eV below r²SCAN's, and its conduction-band bottom 0.54 eV above r²SCAN's, whose gap is 3.45 eV with the supercell's settings. Unless it is said below, a deep level stays put while those edges move, so its depth changes by that edge's shift.", "The formation energies and levels are from single points in our DFT code with r²SCAN, at the same k-point, on the structures that VASP relaxed: the perfect cell's and the defect's at charges of +4, +3, +2, +1, 0, −1 and −2. The elements' energies are our DFT code's too, as the chemical potentials are. The structures, the spins, the orbitals that decide which states count, the changes in the larger supercell and the relaxation that follows a capture are VASP's. So are r²SCAN's own gap and band edges above, and the energy by which the perfect crystal traps a carrier, which therefore compares only roughly with the energies here.", "With r²SCAN, VASP also relaxed the states that are stable or nearly so in a larger supercell, of 190 atoms whose images lie 13.6 Å apart, and corrected them likewise. That changed their energies by +0.13 eV at +3, +0.08 eV at +2, +0.01 eV at +1, 0.00 eV at 0, +0.02 eV at −1 and +0.03 eV at −2. The results include those changes, while the structures, the relaxation that follows a capture and any other state's energy are the first cell's. Counting from the valence-band top, the first cell alone gave (+3/+1) at 1.13 eV; (+1/0) at 3.15 eV; (0/−1) at 4.17 eV.", "The level (+3/+1) takes more than one electron at once, but there the charge +2 lies 0.06 eV higher, so near that a negative U isn't shown.", "At a charge of 0, with four unpaired electrons and 92% of the atoms' spin on one Fe, it has 6 O at 2.01 to 2.18 Å, where Zn had 6 O at 2.02 to 2.23 Å. At a charge of −1, with three unpaired electrons and 79% of the atoms' spin on one Fe, it has 6 O at 2.06 to 2.13 Å, where Zn had 6 O at 2.02 to 2.23 Å. At a charge of +1, with five unpaired electrons and 85% of the atoms' spin on one Fe, it has 6 O at 1.94 to 2.14 Å, where Zn had 6 O at 2.02 to 2.23 Å. At a charge of +3, with three unpaired electrons and 82% of the atoms' spin on one Fe, it has 6 O at 1.81 to 1.98 Å, where Zn had 6 O at 2.02 to 2.23 Å.", "These energies put the crystal 9 meV per atom above its competing phases of other formulas, which is within the functional's error, so it is taken as level with them, which narrows the chemical potentials' range or fixes them.", "At a charge of 0 the defect can capture a hole from the valence-band top, which frees 3.14 eV. The atoms then move, by 1.0 amu^½ Å in mass-weighted distance, and give 0.65 eV to phonons, so the emission peaks at 2.50 eV. Of that relaxation, 0.28 eV is the correction for the cell's size, mostly for the ions' polarisation beyond it. The motion and its forces are only those within the cell. By the forces that set off that motion, the phonons' mean energy is 77 meV, and so the Huang–Rhys factor is 8.4. That makes the band 0.53 eV wide at half its height in the cold, and 0.55 eV at 300 K. The two states' parabolas cross 2.4 eV up, which is the classical barrier to capture without light. Any error in HSE06's gap passes into these energies. Stiff modes rule the phonons' mean energy, so the Huang–Rhys factor is a lower bound. This isn't the light of a transition within Fe's own d or f shells, which wasn't calculated. The hole is taken from its band's edge, though by this method it first traps itself in this crystal, by perhaps 0.26 eV, which would lower the zero-phonon line by as much. In our tests in GaN, this method's emission peaks were 0.15 to 0.9 eV too low.", "Where Fe has a partly filled d or f shell, its levels are less sure, since r²SCAN misplaces such a shell. At a charge of +4 a state with four unpaired electrons lay lowest in PBEsol, but had some of its charge in a band. So the one that was kept, with no unpaired electrons, may be an excited state, and that charge more stable than it seems.", "O₂ is taken as no richer than at 1000 K and 1 bar, and all else is at 0 K. With the Fermi level less than 2.87 eV above the valence-band top, or less than 0.31 eV below the conduction-band bottom, its energy is below zero, so it would form until it had pushed the Fermi level back.", "At a charge of −2, where it isn't stable, the last carriers may be the band's own, which only so small a cell holds near the defect. By this method, the last electron at a charge of −1 is bound hardly more deeply, if at all, than one that traps itself in the perfect crystal, which gains 0.50 eV with its self-interaction avoided. So it may belong or pass to the host, and that charge may not be stable. An electron that might trap itself beside it wasn't sought. Only the nearest neighbours are listed, so longer bonds may be left out. In such a compound of Ti, HSE06's gap may be too wide as well as too narrow, and the levels' depths err with it. The edges' error also passes into the formation energies of charged states, and of those with a shallow or localised carrier.", "The remaining notes are on the crystal's structure and ground state.", "Only estimates put some other structures of this formula higher, so one may still be lower. They rest partly on a stored DFT result in our DFT code's r²SCAN, and partly on structures that a learned potential relaxed, and DFT didn't."]}, "run_times": {"this_property": ["Our DFT code, r²SCAN single point, 9 runs: from 4 s (10 atoms, 98 k-points) to 3.4 min (80 atoms, 1 k-point, spin-polarised) on 4 vCPUs, summing to 13 min.", "Our DFT code, HSE06 single point with band energies (10 atoms, 4×4×4 k-mesh, bands at 4 k-points): 33 s on 16 vCPUs (AMD EPYC).", "Our DFT code, r²SCAN single point with band energies (10 atoms, 6×6×6 k-mesh, bands at 4 k-points): 7 s on 4 vCPUs (AMD EPYC).", "Our DFT code, r²SCAN DFPT Γ-point phonons, permittivity and Born charges with their ground state (10 atoms, 98 k-points, further k-points of its own for the field's response): 13 s on 16 vCPUs (AMD EPYC).", "pydefect, finite-size charge corrections, 61 runs: 2 to 4 s each on 4 vCPUs, summing to 2.4 min.", "Its runs, timed or not, include those on the perfect crystal, and any on an element, but not those behind its hull of competing phases."]}}